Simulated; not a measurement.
{"formula": "C2HCsN8", "space_group": "Pc", "property": "electric field gradients and quadrupole couplings", "method": {"name": "r²SCAN+rVV10", "program": "dft", "known_error": "In our tests on 74 crystals, 83 quadrupole couplings of various elements lay typically 10% from the measured ones, and within 25% four times in five, though small ones can be far off."}, "notes": ["The gradients are for atoms at rest. Vzz is the tensor's principal value of largest size. A coupling is the size of eQVzz/h, for the isotope's tabulated quadrupole moment Q (Stone, IAEA, INDC(NDS)-0833, 2021). A site's number counts its element's sites in the structure's order.", "Our tests had no ²H, and no ¹⁴N in a molecule. Where water or a CH₃, NH₃ or NH₄ group turns, a measured coupling is an average, and can be far smaller.", "The remaining notes are on the crystal's structure and ground state.", "The gap in r²SCAN+rVV10 is typically 20 to 30% too narrow, by our tests."], "caution": "Some of these results are doubtful; see the notes after them.", "structure": {"cell": {"a": 4.585, "b": 8.644, "c": 16.222, "beta": 95.04}, "sites": [["Cs", "2a", 0, 0.019, 0], ["Cs", "2a", 0.213, 0.4645, 0.6121], ["C", "2a", 0.5132, 0.2861, 0.8329], ["C", "2a", 0.607, 0.2628, 0.3522], ["C", "2a", 0.6242, 0.2414, 0.2648], ["C", "2a", 0.7081, 0.2095, 0.7808], ["N", "2a", 0.0283, 0.061, 0.7407], ["N", "2a", 0.1999, 0.4306, 0.8743], ["N", "2a", 0.2941, 0.346, 0.9386], ["N", "2a", 0.3287, 0.3988, 0.8069], ["N", "2a", 0.4176, 0.1893, 0.3964], ["N", "2a", 0.4523, 0.1462, 0.2169], ["N", "2a", 0.4949, 0.2526, 0.9137], ["N", "2a", 0.4719, 0.2454, 0.4729], ["N", "2a", 0.5297, 0.1568, 0.1397], ["N", "2a", 0.685, 0.3481, 0.4747], ["N", "2a", 0.7429, 0.2563, 0.1411], ["N", "2a", 0.7277, 0.2436, 0.7008], ["N", "2a", 0.7742, 0.3614, 0.3991], ["N", "2a", 0.8076, 0.3119, 0.2181], ["N", "2a", 0.8922, 0.0966, 0.8072], ["N", "2a", 0.9314, 0.1478, 0.6772], ["H", "2a", 0.0329, 0.4832, 0.3789], ["H", "2a", 0.2811, 0.067, 0.2314]], "relaxed_in": "r²SCAN+rVV10", "starting_structure": "a calculated one from the Materials Cloud three-dimensional crystals database, as copied in the data set Massive Atomic Diversity"}, "values": {"sites": {"Cs1": {"Vzz_1e21_V_per_m2": 6.82, "asymmetry": 0.96, "isotope": "133Cs", "quadrupole_coupling_size_MHz": 0.565, "highest_NQR_line_MHz": 0.109}, "Cs2": {"Vzz_1e21_V_per_m2": 5.54, "asymmetry": 0.73, "isotope": "133Cs", "quadrupole_coupling_size_MHz": 0.459, "highest_NQR_line_MHz": 0.093}, "C1": {"Vzz_1e21_V_per_m2": -1.54, "asymmetry": 0.67}, "C2": {"Vzz_1e21_V_per_m2": 0.77, "asymmetry": 0.94}, "C3": {"Vzz_1e21_V_per_m2": -1.8, "asymmetry": 0.48}, "C4": {"Vzz_1e21_V_per_m2": 0.91, "asymmetry": 0.86}, "N1": {"Vzz_1e21_V_per_m2": -7.42, "asymmetry": 0.75, "Vzz_axis": "at 54° to its shortest bond (to N)", "isotope": "14N", "quadrupole_coupling_size_MHz": 3.67, "highest_NQR_line_MHz": 3.44}, "N2": {"Vzz_1e21_V_per_m2": 5.87, "asymmetry": 0.2, "Vzz_axis": "at 87° to the line to its nearest atom, an H", "isotope": "14N", "quadrupole_coupling_size_MHz": 2.9, "highest_NQR_line_MHz": 2.33}, "N3": {"Vzz_1e21_V_per_m2": -8.94, "asymmetry": 0.5, "Vzz_axis": "at 49° to its shortest bond (to N)", "isotope": "14N", "quadrupole_coupling_size_MHz": 4.42, "highest_NQR_line_MHz": 3.87}, "N4": {"Vzz_1e21_V_per_m2": -8.81, "asymmetry": 0.51, "Vzz_axis": "at 66° to its shortest bond (to N)", "isotope": "14N", "quadrupole_coupling_size_MHz": 4.35, "highest_NQR_line_MHz": 3.82}, "N5": {"Vzz_1e21_V_per_m2": -8.79, "asymmetry": 0.3, "Vzz_axis": "at 41° to its shortest bond (to C)", "isotope": "14N", "quadrupole_coupling_size_MHz": 4.34, "highest_NQR_line_MHz": 3.58}, "N6": {"Vzz_1e21_V_per_m2": 5.19, "asymmetry": 0.21, "Vzz_axis": "at 81° to the line to its nearest atom, an H", "isotope": "14N", "quadrupole_coupling_size_MHz": 2.57, "highest_NQR_line_MHz": 2.06}, "N7": {"Vzz_1e21_V_per_m2": -8.98, "asymmetry": 0.35, "Vzz_axis": "at 64° to its shortest bond (to N)", "isotope": "14N", "quadrupole_coupling_size_MHz": 4.44, "highest_NQR_line_MHz": 3.72}, "N8": {"Vzz_1e21_V_per_m2": -8.86, "asymmetry": 0.52, "Vzz_axis": "at 54° to its shortest bond (to N)", "isotope": "14N", "quadrupole_coupling_size_MHz": 4.38, "highest_NQR_line_MHz": 3.85}, "N9": {"Vzz_1e21_V_per_m2": -8.91, "asymmetry": 0.6, "Vzz_axis": "at 47° to its shortest bond (to N)", "isotope": "14N", "quadrupole_coupling_size_MHz": 4.4, "highest_NQR_line_MHz": 3.96}, "N10": {"Vzz_1e21_V_per_m2": -8.88, "asymmetry": 0.5, "Vzz_axis": "at 52° to its shortest bond (to N)", "isotope": "14N", "quadrupole_coupling_size_MHz": 4.39, "highest_NQR_line_MHz": 3.85}, "N11": {"Vzz_1e21_V_per_m2": -9.26, "asymmetry": 0.46, "Vzz_axis": "at 54° to its shortest bond (to N)", "isotope": "14N", "quadrupole_coupling_size_MHz": 4.58, "highest_NQR_line_MHz": 3.95}, "N12": {"Vzz_1e21_V_per_m2": -8.52, "asymmetry": 0.36, "Vzz_axis": "at 63° to its shortest bond (to N)", "isotope": "14N", "quadrupole_coupling_size_MHz": 4.21, "highest_NQR_line_MHz": 3.54}, "N13": {"Vzz_1e21_V_per_m2": -7.24, "asymmetry": 0.54, "Vzz_axis": "at 64° to its shortest bond (to N)", "isotope": "14N", "quadrupole_coupling_size_MHz": 3.58, "highest_NQR_line_MHz": 3.17}, "N14": {"Vzz_1e21_V_per_m2": -8.82, "asymmetry": 0.41, "Vzz_axis": "at 42° to its shortest bond (to C)", "isotope": "14N", "quadrupole_coupling_size_MHz": 4.36, "highest_NQR_line_MHz": 3.71}, "N15": {"Vzz_1e21_V_per_m2": -8.64, "asymmetry": 0.37, "Vzz_axis": "at 64° to its shortest bond (to N)", "isotope": "14N", "quadrupole_coupling_size_MHz": 4.27, "highest_NQR_line_MHz": 3.6}, "N16": {"Vzz_1e21_V_per_m2": -8.82, "asymmetry": 0.49, "Vzz_axis": "at 54° to its shortest bond (to N)", "isotope": "14N", "quadrupole_coupling_size_MHz": 4.36, "highest_NQR_line_MHz": 3.81}, "H1": {"Vzz_1e21_V_per_m2": 1.52, "asymmetry": 0.27, "isotope": "2H", "quadrupole_coupling_size_MHz": 0.105, "highest_NQR_line_MHz": 0.086}, "H2": {"Vzz_1e21_V_per_m2": 1.37, "asymmetry": 0.28, "isotope": "2H", "quadrupole_coupling_size_MHz": 0.095, "highest_NQR_line_MHz": 0.078}}}, "ground_state": {"method": "r²SCAN+rVV10", "program": "dft", "energy_above_hull_meV_per_atom": 217, "magnetic_order": "none"}, "notes_on_the_results": {"notes": ["By Löwdin's projections, N11's p orbital along the axis of Vzz holds 1.46 electrons, and the two across it 1.06 each on average; N3's p orbital along the axis of Vzz holds 1.45 electrons, and the two across it 1.06 each on average; N7's p orbital along the axis of Vzz holds 1.51 electrons, and the two across it 1.10 each on average. These counts move charge from anions to cations, so they compare only between sites with like neighbours, and to about 0.03 electron. In our tests such counts followed large changes of a gradient, but not always those of about 10%.", "Where the asymmetry is near 1, Vzz's sign and axis say little."]}, "run_times": {"this_property": ["r²SCAN+rVV10 single point with electric field gradients (48 atoms, 72 k-points): 48 s on 16 vCPUs (AMD EPYC).", "r²SCAN+rVV10 single point (48 atoms, 72 k-points): 68 s on 16 vCPUs (AMD EPYC).", "Together these used 31 vCPU-minutes."]}}